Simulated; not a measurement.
{"film": "amorphous SiOₓ with x = 1.5", "guest": "Pt", "charge": "0", "method": "Plane-wave PAW DFT in our DFT code, at Γ, in fixed periodic cells with one added atom of the guest. Many starts were proposed by a learned potential, and r²SCAN found every structure here, with a cutoff of 330 eV, coarse grids and a held total spin. Energies are single points at those structures, with a free spin and the program's search for lower electronic states, in r²SCAN, r²SCAN+rVV10 and PBEsol at 570 eV, and in HSE06 and DD-PBE0 at 510 eV. (The cutoffs are smooth, and the program's warnings quote their upper ends, 10% higher.) Another method may prefer another site, spin or path than r²SCAN's. DD-PBE0 is PBE0 with 1/ε∞ of exact exchange, here 0.39. A full shell with a wide gap was tested for a magnetic state only in r²SCAN. There is no spin–orbit coupling, and no thermal or zero-point term. A cell's highest filled and lowest empty Kohn–Sham levels are given where they lie at the guest, shifted for its images, which can put them outside the gap.", "cells": "The film is modelled by 5 periodic cells, with no surface, which were chosen from 12 for a low energy and a wide gap. Each was built from chosen groups, with no dangling bond, by Wooten, Winer and Weaire's bond switching on our own rough springs, at a chosen 2.2 g/cm³, so its chemistry is assumed, and a deposited film has more defects. The learned potential PET-MAD-S 1.6 then relaxed each, with or without a brief anneal, and kept whichever of 60 or more local disturbances lowered it, and r²SCAN+rVV10 relaxed it to zero stress. This record uses 2 of them.", "check_against_measurements": "This film and charge haven't been checked. In the method's main check, which it missed, singly charged ions' barriers in SiO₂ and As₂Se₃ were about a quarter too low. Six looser comparisons were from 56% too low to 31% too high, and four disputed or doubtful measurements were missed by factors of 2 to 9.", "known_errors": "Cells' barriers scatter by a median 21% of their mean. A missed chain leaves a barrier too high, and a missed site too low. Searched twice as hard from another seed, 11 barriers under 2.8 eV moved by a mean of 7% (37% at worst). Higher ones are usually too high: 11 moved by a mean of 12% (39% at worst), mostly downwards. The RPA, at r²SCAN's structures, differed from 113 full shells' barriers by a mean of 4%, and VASP's r²SCAN from 14 barriers by 1%. In cells four times as large, 9 barriers at charge +1 moved by a mean of 1.4%, and 3 other saddles weren't found again. Real films have rarer and deeper traps, and other defects, than a few small cells do.", "film_alone": {"atoms_in_a_cell": {"Si": 44, "O": 66}, "density_g_per_cm3": 2.22, "r²SCAN_permittivity_at_Γ_as_a_median_of_three_cells": {"static": 4.45, "optical": 2.58}, "gap_at_Γ_eV": {"r²SCAN": 3.25, "r²SCAN+rVV10": 3.2, "PBEsol": 2.83, "HSE06": 4.02, "DD-PBE0": 5.84}}, "definitions": "A cell's barrier is the highest top on the lowest chain of hops found that takes the guest from its lowest site to a site at least 10 Å away, and counts from the lowest site. The search, in r²SCAN, pulled the guest from the low sites in many directions, ran elastic bands between some of them, converged the saddles that mattered, and relaxed to both sides of each. The other methods were run only at the first site and r²SCAN's one or two highest tops, so they can miss their own highest. It's that atom's own barrier, with no field and no other defect. The charge is the whole cell's, and the barrier has no correction for its images. The film's strain energy is that of its atoms as they stand, with the guest taken away, over the untouched film. Its lasting change compares the last site with the first, each emptied and relaxed. Two of the film's atoms count as bonded up to 0.33 Å over their covalent radii's sum, unless both are Si, Ge, B or P and they share two or more N, O or C neighbours. A bond is listed as broken or made only if their distance also changes by over 0.5 Å, and a metal's contacts with metals, Si or Ge aren't listed.", "this_charge's_mean_energy_over_the_stablest_at_mid-gap_eV": {"r²SCAN": 0.0, "HSE06": 0.0}, "mean_barrier_eV": {"r²SCAN": 2.5, "r²SCAN+rVV10": 2.47, "PBEsol": 2.36, "HSE06": 2.67, "DD-PBE0": 2.86}, "methods_spread_percent_of_r²SCAN's": 20, "methods_agree_on_the_cells'_order": false, "rates": {"about": "log₁₀ of the rate a second of such a move, from each method's mean barrier, with an assumed prefactor of 10¹³ a second, no field, and the film and the charge unchanged. An error of 0.2 eV is 1.5 powers of ten at 400 °C.", "100 °C": {"r²SCAN": -20.8, "r²SCAN+rVV10": -20.4, "PBEsol": -18.9, "HSE06": -23.1, "DD-PBE0": -25.6, "r²SCAN's_slowest_and_fastest_cells": [-21.2, -20.4]}, "400 °C": {"r²SCAN": -5.7, "r²SCAN+rVV10": -5.5, "PBEsol": -4.7, "HSE06": -7.0, "DD-PBE0": -8.4, "r²SCAN's_slowest_and_fastest_cells": [-5.9, -5.5]}}, "by_cell": {"cell 1": {"search": "9 paths that a learned potential proposed, 218 pulls (34 of them drawing together atoms of the film that had lost a bond) and 12 bands met 117 sites and 37 converged saddles, in 8,904 force calls, of which the last 3,823 gained little or nothing.", "barrier_eV": {"r²SCAN": 2.53, "r²SCAN+rVV10": 2.51, "PBEsol": 2.32, "HSE06": 2.63, "DD-PBE0": 2.76}, "r²SCAN": {"lowest_site": {"film's_bonds_changed": {"broken": {"Si–Si": 4, "Si–O": 1}, "made": {"Si–O": 1, "Si–Si": 1}}, "neighbours_Å": "Si 2.28, Si 2.34, Si 2.36, Si 2.36, Si 2.45", "cell's_moment_μB": 0, "highest_filled_level": {"over_the_film's_valence_edge_eV": 0.36, "share_on_the_guest": 0.1}, "lowest_empty_level": {"over_the_film's_valence_edge_eV": 2.84, "share_on_the_guest": 0.28}, "film's_strain_energy_eV": 3.98, "atoms_within_3.6_Å_of_the_guest_xyz": "Si 2.21 0.26 -0.51; Si -1.65 -1.58 0.50; Si 0.18 -2.01 -1.22; Si -1.71 1.54 0.50; Si 0.30 2.43 -0.04; O -0.85 -2.85 -0.25; O -0.39 -1.74 -2.72; O -2.84 1.66 -0.69; O 3.41 -0.22 0.46; O -1.99 -1.95 2.07; O -3.15 -1.55 -0.19; O 1.53 -2.88 -1.38; O 2.92 0.75 -1.88; O -2.38 1.85 1.96"}, "highest_top": {"distance_from_the_lowest_site_Å": 1.3, "film's_bonds_changed_since_then": {"made": {"Si–Si": 1}}, "neighbours_Å": "Si 2.22, Si 2.23, Si 2.49, Si 2.57, O 2.60, Si 2.74", "cell's_moment_μB": 0, "highest_filled_level": {"over_the_film's_valence_edge_eV": 0.67, "share_on_the_guest": 0.35}, "lowest_empty_level": {"over_the_film's_valence_edge_eV": 3.05, "share_on_the_guest": 0.22}, "film's_strain_energy_eV": 2.74, "atoms_within_3.6_Å_of_the_guest_xyz": "Si -1.00 -1.62 1.15; Si -0.77 1.60 1.34; Si 1.51 1.75 0.94; Si 1.23 -2.24 -0.32; O 0.39 1.53 -2.07; Si 2.70 -0.30 0.32; O -1.65 2.30 0.18; O 0.57 -2.11 -1.83; O 0.14 -2.79 0.79; O -2.50 -1.87 0.50; Si 1.26 2.68 -1.18; O -1.36 -1.73 2.75; Si 0.82 0.67 -3.43; O -1.54 1.69 2.77; Si -0.06 -1.55 -3.24"}, "hops": [{"top_eV": 2.53, "neighbours_at_the_top_Å": "Si 2.22, Si 2.23, Si 2.49, Si 2.57, O 2.60, Si 2.74", "next_site_eV": 2.11, "neighbours_there_Å": "Si 2.20, Si 2.21, O 2.42, O 2.50, Si 2.74", "guest_moves_Å": 1.9, "film's_largest_move_Å": 1.5}, {"top_eV": 2.36, "neighbours_at_the_top_Å": "Si 2.19, Si 2.19", "next_site_eV": 1.39, "neighbours_there_Å": "Si 2.25, Si 2.33, Si 2.45, Si 2.53, O 2.60", "guest_moves_Å": 2.4, "film's_largest_move_Å": 0.8}, {"top_eV": 2.25, "neighbours_at_the_top_Å": "Si 2.21, Si 2.23, O 2.45", "next_site_eV": 1.63, "neighbours_there_Å": "Si 2.23, Si 2.26, O 2.37", "guest_moves_Å": 3.2, "film's_largest_move_Å": 1.7}, {"top_eV": 1.85, "neighbours_at_the_top_Å": "Si 2.29, Si 2.31, Si 2.41, O 2.60, Si 2.97", "next_site_eV": 0.93, "neighbours_there_Å": "O 2.15, Si 2.17, Si 2.19, Si 2.82", "guest_moves_Å": 1.5, "film's_largest_move_Å": 1.3}, {"top_eV": 1.8, "neighbours_at_the_top_Å": "Si 2.12, O 2.19, Si 2.32, Si 2.34", "next_site_eV": 0.99, "neighbours_there_Å": "O 2.19, Si 2.19, Si 2.21", "guest_moves_Å": 0.7, "film's_largest_move_Å": 1.3}, {"top_eV": 1.63, "neighbours_at_the_top_Å": "Si 2.15, Si 2.17, O 2.59", "next_site_eV": 1.5, "neighbours_there_Å": "Si 2.19, Si 2.19, O 2.51", "guest_moves_Å": 2.5, "film's_largest_move_Å": 1.1, "lesser_sites_passed": 1}], "film's_bonds_changed_at_the_end": {"broken": {"Si–Si": 1}, "made": {"Si–Si": 2}}, "lasting_change_in_the_film_eV": 0.0}}, "cell 2": {"search": "180 pulls and 10 bands met 71 sites and 13 converged saddles, in 6,185 force calls, of which the last 4,277 gained little or nothing.", "barrier_eV": {"r²SCAN": 2.47, "r²SCAN+rVV10": 2.44, "PBEsol": 2.39, "HSE06": 2.7, "DD-PBE0": 2.96}, "r²SCAN": {"lowest_site": {"film's_bonds_changed": {"broken": {"Si–Si": 3}}, "neighbours_Å": "Si 2.21, Si 2.21, Si 2.35, Si 2.38", "cell's_moment_μB": 0, "highest_filled_level": {"over_the_film's_valence_edge_eV": 0.13, "share_on_the_guest": 0.17}, "lowest_empty_level": {"over_the_film's_valence_edge_eV": 2.34, "share_on_the_guest": 0.19}, "film's_strain_energy_eV": 4.8, "atoms_within_3.6_Å_of_the_guest_xyz": "Si 1.36 -1.66 -0.53; Si -0.46 1.18 -1.82; Si 0.70 -0.37 2.22; Si -2.21 0.58 0.68; O 0.65 -3.08 -0.76; O -2.00 -2.42 -0.94; O 2.77 1.79 0.66; O -2.34 0.79 2.31; O -0.93 0.53 -3.21; O -0.74 2.77 -1.79; O -3.33 -0.59 0.28; Si 2.69 0.87 2.02; O 2.92 -1.90 -0.71"}, "highest_top": {"distance_from_the_lowest_site_Å": 9.2, "film's_bonds_changed_since_then": {"broken": {"Si–Si": 1}, "made": {"Si–Si": 3}}, "neighbours_Å": "Si 2.19, Si 2.25, Si 2.43", "cell's_moment_μB": 0.0, "guest's_Hirshfeld_moment_μB": 0.1, "highest_filled_level": {"over_the_film's_valence_edge_eV": 1.13, "share_on_the_guest": 0.24}, "lowest_empty_level": {"over_the_film's_valence_edge_eV": 2.04, "share_on_the_guest": 0.35}, "film's_strain_energy_eV": 3.66, "atoms_within_3.6_Å_of_the_guest_xyz": "Si -0.39 0.18 -2.15; Si -2.22 -0.36 0.13; Si 0.75 -2.07 -1.04; O 1.15 -2.46 0.55; O 2.50 1.40 -0.58; O 0.92 1.00 -2.75; O -2.79 0.99 0.81; O -2.35 -1.67 1.09; O -0.69 2.80 1.11; Si 2.43 1.07 -2.18; O -3.18 -0.67 -1.13; Si -2.21 2.34 1.49"}, "hops": [{"top_eV": 1.24, "neighbours_at_the_top_Å": "Si 2.13, Si 2.24, Si 2.35", "next_site_eV": 0.04, "neighbours_there_Å": "Si 2.32, Si 2.46, Si 2.47, Si 2.55", "guest_moves_Å": 2.6, "film's_largest_move_Å": 1.1, "lesser_sites_passed": 1}, {"top_eV": 1.68, "neighbours_at_the_top_Å": "Si 2.22, Si 2.25, Si 2.67, Si 2.69, Si 2.82", "next_site_eV": 0.68, "neighbours_there_Å": "Si 2.27, Si 2.36, Si 2.36, Si 2.38, Si 2.42", "guest_moves_Å": 4.2, "film's_largest_move_Å": 1.8, "lesser_sites_passed": 2}, {"top_eV": 2.17, "neighbours_at_the_top_Å": "Si 2.24, Si 2.25, O 2.37, Si 2.53, Si 2.58, Si 2.89", "next_site_eV": 1.36, "neighbours_there_Å": "Si 2.20, Si 2.20, O 2.27", "guest_moves_Å": 3.4, "film's_largest_move_Å": 1.8, "lesser_sites_passed": 1}, {"top_eV": 2.47, "neighbours_at_the_top_Å": "Si 2.19, Si 2.25, Si 2.43", "next_site_eV": 1.96, "neighbours_there_Å": "Si 2.25, Si 2.27, Si 2.29", "guest_moves_Å": 1.3, "film's_largest_move_Å": 1.2}, {"top_eV": 2.26, "neighbours_at_the_top_Å": "Si 2.23, Si 2.26, Si 2.40", "next_site_eV": 2.03, "neighbours_there_Å": "Si 2.23, Si 2.25, O 2.50, Si 3.06", "guest_moves_Å": 1.1, "film's_largest_move_Å": 1.1, "lesser_sites_passed": 1}], "film's_bonds_changed_at_the_end": {"broken": {"Si–Si": 1}, "made": {"Si–Si": 3}}, "lasting_change_in_the_film_eV": 0.0}}}, "run_times": ["further relaxations at one charge, in r²SCAN at the searches' cutoff, in our DFT code, 2 runs (111 atoms): 95 to 106 s each on one H100.", "a stretch of the search for hops, in r²SCAN at the searches' cutoff, in our DFT code, 3 runs (111 atoms): 389 to 717 s each on one H100.", "searches for saddles and their ends with a learned potential, and not DFT, 2 runs (111 atoms): 193 to 222 s each on one shared H100.", "saddles from proposed paths, in r²SCAN at the searches' cutoff, in our DFT code (111 atoms): 183 s on one H100.", "bands that could complete a lower chain, in r²SCAN at the searches' cutoff, in our DFT code, 2 runs (111 atoms): 43 to 65 s each on one H100.", "single points in r²SCAN, with the search for lower states, in our DFT code, 7 runs (110 to 111 atoms): 135 to 543 s each on 8 vCPUs (AMD EPYC 9755).", "single points in r²SCAN, then r²SCAN+rVV10, then PBEsol, with the search for lower states, in our DFT code, 5 runs (111 atoms): 171 to 528 s each on 8 vCPUs (AMD EPYC 9755).", "single points in HSE06, then DD-PBE0, with the search for lower states, in our DFT code, 5 runs (111 atoms): 30 to 47 s each on one H100.", "relaxations of the film with the guest taken out, in r²SCAN at the searches' cutoff, in our DFT code, 2 runs (110 atoms): 257 to 292 s each on 4 vCPUs (AMD EPYC 9755)."]}